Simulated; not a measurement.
{"kind": "the pinning of a ferroelectric domain wall by a point defect", "material": "GaN", "phase": "wurtzite (P6₃mc), whose non-polar parent has flat hexagonal layers. That phase is assumed, and needn't be the stable one, nor switch in practice", "condition": "on its own relaxed lattice", "wall": "180° wall on (21-30), an IDB* with a kink every 2½ cells, whose step moves those kinks", "defect": "a vacancy of Ga paired with O in place of N, with a charge of −2", "site": "at (0.333, 0.667, 0) and (−0.333, 0.333, 0) of the non-polar parent's cell", "method": "Plane-wave PAW DFT at 0 K, with no applied field and no zero-point energy, in our DFT code, whose builds are named with the runs below. The main method is r²SCAN+rVV10, on whose forces the structures were relaxed. The periodic cell has 216 sites and two walls, and is 28 Å long. Its vectors are held at the clean cell's, midway through a step. The defect repeats every 8.4 Å along the wall, one to 87 Å², and every energy is for that area. A uniform background balances its charge, with no correction. Its images make a charged sheet, whose field can attract a wall that is more polarisable than a domain. One wall was put at 8 places, 1.0 Å apart. At each, the defect began on its own site, wherever the switching had carried that, and its diffusion wasn't searched. Deep in a domain the defect lies 8.8 Å or more from either wall. Each time DFT relaxed it, the learned potential PET-MAD then relaxed 11 shaken copies, and DFT tried the lowest other forms that it found, and those from the wall's other places, if any. A wall's stated distance leaves out any slide or lean of under a fifth of a step. At its lowest place, the host's moves and any empty site count from a clean cell whose wall lies only about there, which can shift them by 0.1 Å or more. A climbing elastic band joins each place to the next. It began on the clean wall's path, and on another too where PET-MAD found a lower one from other orders of the moving rows. The values in r²SCAN, PBEsol, LDA and HSE06 are single points on the main method's structures, stretched to each one's own lattice, which tend to agree better than separate relaxations would. Our DFT code's energies are on a shifted 2×2×1 k-mesh, at a cutoff of 540 eV (510 in HSE06). Its search for lower electronic states was on for each of those points, which were closed shells, without spin.", "numerical_checks": "For 55 cases in AlN, GaN and ZnO, a cell of 1.5 or 2 times the area, with longer columns, changed 54 bindings by 0.012 eV on average (7% of their mean size, and 0.15 eV at most, though some under 0.04 eV rose by half or more), and one by 0.22 eV, or 46% (GaN's N vacancy with a charge of +3, which took another form in the wider cell). But the barrier through the defect, less the clean wall's, fell in 46 of the 47 that have one, on average by about 100% of its mean size, and in nine enough to change its sign. For three defects in PbTiO₃, at 2.25 times the area, those two changes were 27% and 87%. For six at HfO₂'s Pbca wall, at twice the area, they were 7% and 104%, and for a charged vacancy the second changed sign. At another of HfO₂'s (010) walls three bindings fell by 8 to 38%, most for a charged vacancy that had held the wall partway through a step. So barriers, and such bindings, hold only for the cell that is named. Other walls of fluorites, and the niobates, hadn't been compared so. In 16 cases VASP's bindings on the same structures differed by 4% on average. Three times as many shaken copies changed none of 15 defects in AlN, HfO₂ and PbTiO₃ by over 1 meV, but shakes can miss a lower form altogether. Only fluorites can have had such starts, and the method says if they did. ", "series": ["The 180° wall on (21-30), an IDB* with a kink every 2½ cells, whose step moves those kinks, in GaN, on its own relaxed lattice, with a defect at (0.333, 0.667, 0) and (−0.333, 0.333, 0) of the non-polar parent's cell, in a supercell of 216 sites, changing the defect"], "lab_check": "No measured barrier or binding energy was found, nor any directly measured wall energy, so those are unchecked. The main method met five of six marks on walls' structure and gap, which were set beforehand. At GaN's (10-10) wall one domain's Ga layers lie 7.5 pm along c from the other's N layers, against a measured 8 ± 1 (7% less), and the wall expands by 4.7 pm, against 0 ± 4, which is the miss (1.7% of the planes' spacing; Labat et al., doi:10.1021/acsnano.5b03857). That plane is lower than (11-20), as is seen. The gap there is unchanged within 0.4%, where luminescence suggests a fall of 0.55% (arXiv:1607.04036). That met its mark only barely, so small changes of a gap shouldn't be trusted. In GaN with 31% Sc, the steps between facing columns are 2% larger for the metals, and 15% smaller for N, than those imaged in a film that its authors modelled at that share (arXiv:2312.08645).", "frame": "The wall lies in the xy plane, with the domain A above it and B below, and a step moves it upwards, so that B grows. From the non-polar parent, A's cations are shifted against its anions towards +x, and B's towards −x, and at a 90° wall both towards +z as well. A row is a line of atoms along x.", "meanings": "The binding energy is how far the lowest of the wall's places lies below the defect deep in the domain that it prefers. It's about zero or negative for a defect that repels the wall. The highest climb is the largest rise from any place to a later one as the wall passes, where steps beyond those calculated are taken to have the clean barrier.", "binding_energy_eV": {"r²SCAN+rVV10": 0.602, "r²SCAN": 0.583, "PBEsol": 0.579, "LDA": 0.612, "HSE06": 0.589}, "energy_deep_in_B_less_that_deep_in_A_eV": {"r²SCAN+rVV10": 0.0, "r²SCAN": 0.0, "PBEsol": 0.0, "LDA": 0.0, "HSE06": 0.0}, "clean_wall's_barrier_eV": {"r²SCAN+rVV10": 1.138, "r²SCAN": 1.135, "PBEsol": 1.095, "LDA": 1.146, "HSE06": 1.137}, "highest_climb_to_pass_the_defect_upwards_and_downwards_eV": {"r²SCAN+rVV10": [1.905, 1.791], "r²SCAN": [1.889, 1.769], "PBEsol": [1.836, 1.716], "LDA": [1.927, 1.807], "HSE06": [1.906, 1.78]}, "agreement": "The methods agree on the sign of the defect's binding energy to the wall, and span 5% of the largest value. The methods agree on the sign of the highest climb to pass the defect, in the harder direction, less the clean wall's barrier, and span 5% of the largest value.", "as_the_wall_passes": {"states": ["defect deep in A", "wall 3.6 Å below the pair's middle", "top of band 1", "wall 2.6 Å below the pair's middle", "top of band 2", "wall 1.6 Å below the pair's middle", "top of band 3", "wall 0.5 Å below the pair's middle", "top of band 4", "wall 0.5 Å above the pair's middle", "top of band 5", "wall 1.6 Å above the pair's middle", "top of band 6", "wall 2.6 Å above the pair's middle", "top of band 7", "wall 3.6 Å above the pair's middle", "defect deep in B"], "energies_eV": {"r²SCAN+rVV10": [0.0, -0.016, 1.142, -0.027, 1.189, -0.011, 0.693, -0.602, 0.48, -0.489, -0.074, -0.415, 0.74, 0.282, 1.303, 0.181, 0.0], "r²SCAN": [0.0, -0.017, 1.138, -0.03, 1.186, -0.009, 0.694, -0.583, 0.496, -0.465, -0.027, -0.387, 0.765, 0.292, 1.306, 0.186, 0.0], "PBEsol": [0.0, -0.015, 1.1, -0.025, 1.137, -0.018, 0.649, -0.579, 0.465, -0.466, -0.051, -0.403, 0.707, 0.269, 1.256, 0.173, 0.0], "LDA": [0.0, -0.015, 1.152, -0.026, 1.194, -0.012, 0.683, -0.612, 0.48, -0.497, -0.075, -0.424, 0.735, 0.283, 1.315, 0.184, 0.0], "HSE06": [0.0, -0.018, 1.141, -0.032, 1.191, -0.01, 0.699, -0.589, 0.495, -0.462, -0.008, -0.385, 0.776, 0.304, 1.318, 0.192, 0.0]}}, "in_r²SCAN+rVV10": {"clean_wall_energy_mJ_per_m2": 390, "single_domain": {"lattice_Å": {"a": 3.177, "c": 5.174}, "change_of_polarisation_as_the_wall_passes_by_Berry_phases_µC_per_cm2": 268.4}, "deep_in_A": {"a vacancy of Ga": {"distances_of_the_nearest_counter_ions_from_the_empty_site_Å": [2.06, 2.09, 2.11, 2.26, 3.26]}, "O in place of N": {"distances_to_the_nearest_counter_ions_Å": [1.87, 1.89, 1.9, 3.34, 3.44], "Bader_charge": -1.33}, "from_the_first_part_to_the_second_Å": [-0.76, -0.68, -2.01], "furthest_move_of_a_host_atom": "N, by 0.17 Å"}, "deep_in_B": {"a vacancy of Ga": {"distances_of_the_nearest_counter_ions_from_the_empty_site_Å": [2.06, 2.09, 2.11, 2.25, 3.26]}, "O in place of N": {"distances_to_the_nearest_counter_ions_Å": [1.87, 1.89, 1.9, 3.34, 3.44], "Bader_charge": -1.33}, "from_the_first_part_to_the_second_Å": [0.76, -0.68, -2.01], "furthest_move_of_a_host_atom": "N, by 0.17 Å"}, "at_the_lowest_of_the_wall's_places": {"a vacancy of Ga": {"distances_of_the_nearest_counter_ions_from_the_empty_site_Å": [2.0, 2.04, 2.2, 2.43, 3.29]}, "O in place of N": {"distances_to_the_nearest_counter_ions_Å": [1.86, 1.86, 1.92, 3.28, 3.47], "Bader_charge": -1.33}, "from_the_first_part_to_the_second_Å": [-0.01, -0.67, -2.09], "furthest_move_of_a_host_atom": "N, by 0.46 Å"}}, "from_the_last_filled_level_to_the_first_empty_one_on_the_k-mesh_deep_in_A_deep_in_B_and_at_the_lowest_place_eV": {"about": "The charged sheet bends the bands across this cell, which can narrow these by 1 eV or more, and in a squat cell its images can widen them. So they're neither the crystal's gap nor a lone defect's level.", "r²SCAN+rVV10": [1.57, 1.57, 1.6], "HSE06": [2.36, 2.36, 2.4], "with_the_walls_and_no_defect": {"r²SCAN+rVV10": 3.39, "HSE06": 4.23}}, "structure_in_r²SCAN+rVV10": {"about": "The atoms within 3.9 Å of the first-named part of the defect at the lowest of the wall's places, in Å from it.", "atoms": ["N -0.653 1.862 0.308", "N -0.652 -1.301 1.427", "O -0.009 -0.673 -2.092", "N 2.431 -0.047 -0.114", "Ga 1.875 -0.604 -1.759", "Ga 0.005 2.340 1.983", "Ga -2.510 1.741 0.294", "Ga -2.507 -1.198 1.315", "Ga 0.007 -0.627 3.014", "Ga -0.010 2.972 -1.005", "Ga 2.585 1.763 0.286", "Ga 0.005 -2.980 1.010", "Ga 2.580 -1.222 1.323", "N -3.288 0.001 0.017", "Ga -0.672 -2.408 -2.210", "Ga -0.711 0.621 -3.235", "N -0.612 1.173 3.441", "N 1.970 2.375 2.037", "N 1.970 -0.620 3.084", "N -0.579 -3.605 -0.742", "N 1.975 2.991 -1.075", "N 1.960 -3.031 1.009", "N -0.073 2.376 -2.908", "Ga -3.276 -0.618 -1.788"]}, "run_times": ["r²SCAN+rVV10 relaxation of the unit cell in our DFT code, with starts or steps proposed by the learned potential PET-MAD, and its Berry phases (4 atoms): 25 s on 8 vCPUs (AMD EPYC).", "r²SCAN+rVV10 relaxations and elastic bands of a clean wall in our DFT code, with starts or steps proposed by the learned potential PET-MAD (108 atoms): 1,706 s on 8 vCPUs (AMD EPYC).", "r²SCAN+rVV10 single points in our DFT code, with a search for lower electronic states (108 atoms): 219 s on 8 vCPUs (AMD EPYC).", "r²SCAN+rVV10 relaxations and elastic bands of the clean wall in the defect's cell, in our DFT code, with starts or steps proposed by the learned potential PET-MAD (216 atoms): 3,558 s on 32 vCPUs (AMD EPYC).", "r²SCAN+rVV10 relaxations of the defect with the wall at one place, in our DFT code, with starts or steps proposed by the learned potential PET-MAD, 10 runs (215 atoms): 218 to 659 s each on 16 vCPUs (AMD EPYC, Intel Xeon).", "r²SCAN+rVV10 relaxations in our DFT code, where the defect's forms at the wall's places differed, from each other's (215 atoms): 1,461 s on 16 vCPUs (Intel Xeon).", "r²SCAN+rVV10 elastic bands of one step of the wall, in our DFT code, with starts or steps proposed by the learned potential PET-MAD, 7 runs (215 atoms): 1,499 to 3,942 s each on 16 vCPUs (AMD EPYC, Intel Xeon).", "r²SCAN+rVV10 single points in our DFT code, with a search for lower electronic states, 2 runs (215 to 216 atoms): 608 to 1,534 s each on 16 vCPUs (AMD EPYC).", "r²SCAN relaxation of the unit cell in our DFT code, with starts or steps proposed by the learned potential PET-MAD, and its Berry phases (4 atoms): 25 s on 8 vCPUs (AMD EPYC).", "r²SCAN single points in our DFT code, with a search for lower electronic states, 2 runs (215 to 216 atoms): 405 to 1,036 s each on 16 vCPUs (AMD EPYC).", "PBEsol relaxation of the unit cell in our DFT code, with starts or steps proposed by the learned potential PET-MAD, and its Berry phases (4 atoms): 22 s on 8 vCPUs (AMD EPYC).", "PBEsol single points in our DFT code, with a search for lower electronic states, 2 runs (215 to 216 atoms): 394 to 999 s each on 16 vCPUs (AMD EPYC).", "LDA relaxation of the unit cell in our DFT code, with starts or steps proposed by the learned potential PET-MAD, and its Berry phases (4 atoms): 28 s on 8 vCPUs (AMD EPYC).", "LDA single points in our DFT code, with a search for lower electronic states, 2 runs (215 to 216 atoms): 319 to 1,333 s each on 16 vCPUs (AMD EPYC, Intel Xeon).", "HSE06 relaxation of the unit cell in our DFT code, with starts or steps proposed by the learned potential PET-MAD (4 atoms): 28 s on 8 vCPUs (AMD EPYC).", "HSE06 single points in our DFT code, with a search for lower electronic states (216 atoms): 190 s on one H200.", "HSE06 single points in our DFT code, with a search for lower electronic states (215 atoms): 410 s on one H100."]}